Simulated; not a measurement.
{"formula": "YCu8Zn4", "space_group": "I4/mmm", "property": "orbital make-up of the electronic states", "method": {"name": "r²SCAN, with Löwdin's projections of the states", "program": "our DFT code", "known_error": "In our tests on 61 crystals, our DFT code and VASP agreed within 0.05 eV on a centre and 1 point on a share nine times in ten, but another choice of orbitals often changes a share by 10 to 60% of itself, and typically moves a centre by 0.1 eV, or by 0.3 for an early metal's d and 0.7 for a metal's p."}, "notes": ["Our DFT code projects the states on free atoms' orbitals, made orthogonal by Löwdin's method, and our own script averages over energy, so counts and shares are approximate.", "A shell's centre is the mean energy of the middle 80% of its filled states, over all its element's atoms, and its marks are the means around their 10% and 90% points. Its count includes its share of the bonds, so a formally empty shell has one too.", "In our tests against measurement (in arXiv:1505.05245 and arXiv:2007.11150), r²SCAN put the d states of Zn and Cd 1.6 to 3.2 eV too high.", "Energies are from the Fermi level, and states are counted down to −12 eV, or −17 for Y 4d and Zn 3d. A shell may have gaps between its marks, so its centre is a mean and needn't be a level. Weight in a distant band can pull a mark far out, and the centre too.", "Densities of states are of both spins, and are converged to about 5%, except beside narrow peaks and in dips. Those at the Fermi level are averaged over about 0.1 eV, so beside a steep edge they take in its tail.", "The d shell of Y is wide enough to take in part of the neighbours' states, so its weight in the filled states and at the Fermi level can be too high."], "caution": "Some of these results are doubtful; see the notes after them.", "structure": {"cell": {"a": 8.535, "c": 4.831}, "sites": [["Y", "2a", 0, 0, 0], ["Cu", "8i", 0.357, 0, 0], ["Cu", "8j", 0.2781, 0.5, 0], ["Zn", "8f", 0.25, 0.25, 0.25]], "relaxed_in": "r²SCAN", "starting_structure": "a calculated one from the Alexandria database"}, "values": {"filled_shells": {"Y 4d": {"electrons_per_atom": 2.4, "centre_eV": -2.61, "lower_mark_eV": -6.6, "upper_mark_eV": -0.3}, "Cu 3d": {"electrons_per_atom": 9.8, "centre_eV": -3.13, "lower_mark_eV": -4.2, "upper_mark_eV": -2.2}, "Zn 3d": {"electrons_per_atom": 10.0, "centre_eV": -7.72, "lower_mark_eV": -8.3, "upper_mark_eV": -7.1}}, "states_at_the_fermi_level_per_eV_per_atom": 0.33, "mean_states_per_eV_per_atom_in_ranges_from_the_fermi_level": {"−1.5 to 0 eV": 0.35, "−0.3 to 0 eV": 0.38, "0 to 0.3 eV": 0.38, "0 to 1.5 eV": 0.34}, "shares_at_the_fermi_level_percent": {"Y 4d": 22, "Cu 3d": 16, "Zn 3d": 1, "the rest": 62}, "states_at_the_fermi_level_per_eV_per_atom_of_its_element": {"Y 4d": 0.94, "Cu 3d": 0.086, "Zn 3d": 0.01}}, "ground_state": {"method": "r²SCAN", "program": "our DFT code", "energy_above_hull_meV_per_atom": 43, "magnetic_order": "none"}, "notes_on_the_results": {"notes": ["Within 1.5 eV of the Fermi level the density of states, per eV and atom and averaged over about 0.1 eV, is highest (0.43) at the lower end of that range. Within 1.5 eV of the Fermi level it is lowest (0.19) at the upper end of that range.", "The rest of the states lies in shells that aren't named, such as most elements' outer s, or in no orbital, as between the atoms. At the Fermi level it is so large that the named shells are a poor description. Most metals' empty p shells aren't projected on, so their neighbours' counts and shares take in part of that weight."]}, "run_times": {"this_property": ["Our DFT code, r²SCAN single point with density of states (13 atoms, 9×9×9 k-mesh, 16×16×16 k-mesh for the density of states): 61 s on 16 vCPUs (Intel Xeon)."]}}